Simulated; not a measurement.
{"reaction": "MoCl4(NCMe)2 → MoCl3(NCMe)2 + Cl", "what": "Loss of Cl from bis(acetonitrile)tetrachloromolybdenum as a radical, in the gas", "ligands": {"NCMe": "acetonitrile"}, "about": "Each species is calculated as one uncharged molecule in vacuum, in its lowest form found, whatever its form in a real solid, liquid or vapour. Molecules are chosen to fill series, and some have never been made.", "series": ["Loss of Cl from MoCl4Z2 (Z neutral) as a radical, in the gas"], "method": {"program": "The DFT code, in Gaussian basis sets, with all electrons and scalar relativity (X2C).", "structures": "Shapes, conformers and spins were searched with the learned potential OrbMol-v2. The lowest few of each spin were then relaxed in PBE0-D3(BJ), which also gave the harmonic vibrations. That used x2c-TZVPPall on C and H, and the energies' basis on other atoms.", "energies": "Single points on those structures, each with a search for lower electronic states, in x2c-TZVPPall (quadruple zeta from K on) with added diffuse functions, and with no counterpoise correction. Open shells are unrestricted, and so is a singlet where that lowers it. Each species has the spin that is lowest in ωB97M-V, which is the main method. ωB97M(2) is a double hybrid. Its second-order term can fail badly for a partly filled d shell, above all in the first row.", "CCSD(T)": "On restricted Hartree–Fock orbitals, in x2c-TZVPPall, plus MP2's change on going to x2c-QZVPPall with added diffuse functions. Hf to Hg instead have cc-pwCVTZ-PP and cc-pwCVQZ-PP, with core potentials. The valence is correlated, with any shells just under it, and the rest is frozen. It isn't extrapolated to a complete basis.", "thermal_terms": "An ideal gas at 1 bar, of rigid rotors with PBE0-D3(BJ)'s unscaled harmonic vibrations. The entropy of modes under about 100 cm⁻¹ is damped by Grimme's formula. Only one conformer counts, so entropies and free energies of floppy molecules are rough. All the methods share these terms, and the spin–orbit shift.", "charges_and_bond_orders": "Intrinsic charges and spin populations come from the DFT code's own form of intrinsic atomic orbitals, and bond orders are Wiberg–Mayer indices in similar orbitals.", "spin_orbit_coupling": "Its shift is that of self-consistent two-component PBE0, in a triple-zeta basis with spin–orbit core potentials on heavy atoms. A light degenerate radical has its first-order lowering instead, and a free F, Cl or Br atom has its hydride's shift plus that lowering (an atom's from the DFT code's built-in PBE atom)."}, "check_against_measurements": "On 30 measured transition metals' bond enthalpies (nearly all to F, Cl or methyl, and none of them to Zr or Hf), ωB97M-V is off by a mean of 18 kJ/mol (4.8%), and passes the marks that were set beforehand. Its changes between like molecules are 23% off, and 47 of the 49 clear ones have the right sign. The other methods' mean errors are PBE0-D3(BJ) 3.7%, r²SCAN-D4 6.2%, ωB97M(2) 5.3%, CCSD(T) 3.8% on 25. CCSD(T)'s leaves out 1 case with a free Cu atom or opposed spins, withheld by a rule made after this check showed that such values can be far off.", "check_of_the_search": "Of 139 random reactions that were searched again, with 2.5 times the effort and other random starts, 0 of 263 species and 2 of 32 saddles came out over 4 kJ/mol lower. The largest fall in a barrier was 41 kJ/mol (13%). The reaction enthalpies moved by a mean of 0.1 kJ/mol (0.04%). That leaves out 1 whose repeat hadn't ended.", "doubts": ["Some of these results are doubtful; see the notes after them."], "products_less_reactants": {"enthalpy_at_298_K_kJ_per_mol": {"ωB97M-V": 272.2, "PBE0-D3(BJ)": 282.0, "r²SCAN-D4": 300.6, "ωB97M(2)": 284.5, "CCSD(T)": 273.0}, "agreement": "The 5 values agree on its sign. They span 28 kJ/mol, or 10% of ωB97M-V's.", "its_parts_kJ_per_mol": {"ωB97M-V electronic energy": 278.5, "spin–orbit shift": -3.7, "PBE0-D3(BJ) zero-point energy": -5.1, "heating to 298 K": 2.5}, "PBE0-D3(BJ)_entropy_at_298_K_J_per_mol_K": 151, "ωB97M-V_Gibbs_energy_at_1_bar_kJ_per_mol": {"298 K": 227, "500 K": 197, "700 K": 167}, "D3(BJ)_dispersion's_part_of_PBE0's_value_kJ_per_mol": 13.1}, "the_broken_bond_in_PBE0-D3(BJ)": {"ligand": "Cl", "distances_Å": {"Mo–Cl": 2.331}, "bond_order": 0.79, "relaxed_force_constant_N_per_m": 174, "ligand's_intrinsic_charge_e": -0.41, "ligand's_Bader_charge_e": -0.56, "electronic_energy_to_part_the_unrelaxed_fragments_kJ_per_mol": 319, "their_relaxation_afterwards_kJ_per_mol": {"the rest": -30, "the ligand": 0}}, "ceilings_on_the_rate": {"method": "A rough ceiling, as no path was searched: the equilibrium constant, times the rate at which the two products would rejoin if every collision of hard spheres 5 Å across did so, and at most kT/h. A barrier to rejoining, a change of spin or the need to line up makes the real rate lower, perhaps by powers of ten. It's the forward rate alone, in the high-pressure limit, so a small molecule at a reactor's pressure can be far slower, and a surface far faster. The rates aren't checked against measurements, and an error of 10 kJ/mol changes one 8-fold at 300 °C. The methods share their entropies, whose error can be tenfold too, and isn't in the spread.", "200 °C": {"log10_of_the_rate_per_s": {"ωB97M-V": -12.3, "PBE0-D3(BJ)": -13.4, "r²SCAN-D4": -15.5, "ωB97M(2)": -13.7, "CCSD(T)": -12.4}, "spread_across_methods_in_powers_of_ten": 3.1, "in_ωB97M-V": {"set_by": "the products' parting", "ΔH_kJ_per_mol": 272, "log10_of_the_prefactor_of_exp(−ΔH/RT)_per_s": 17.7}}, "300 °C": {"log10_of_the_rate_per_s": {"ωB97M-V": -7.2, "PBE0-D3(BJ)": -8.0, "r²SCAN-D4": -9.7, "ωB97M(2)": -8.3, "CCSD(T)": -7.2}, "spread_across_methods_in_powers_of_ten": 2.6, "in_ωB97M-V": {"set_by": "the products' parting", "ΔH_kJ_per_mol": 272, "log10_of_the_prefactor_of_exp(−ΔH/RT)_per_s": 17.6}}, "400 °C": {"log10_of_the_rate_per_s": {"ωB97M-V": -3.5, "PBE0-D3(BJ)": -4.3, "r²SCAN-D4": -5.7, "ωB97M(2)": -4.5, "CCSD(T)": -3.6}, "spread_across_methods_in_powers_of_ten": 2.2, "in_ωB97M-V": {"set_by": "the products' parting", "ΔH_kJ_per_mol": 272, "log10_of_the_prefactor_of_exp(−ΔH/RT)_per_s": 17.6}}}, "species": [{"species": "MoCl4(NCMe)2", "name": "bis(acetonitrile)tetrachloromolybdenum", "formula": "C4H6Cl4MoN2", "spin": "triplet", "⟨S²⟩_in_ωB97M-V": 2.012, "spins_tried": ["singlet", "triplet"], "electronic_energies_of_other_low_spins_over_this_one_kJ_per_mol": {"broken-symmetry singlet (a mixture of spins, with ⟨S²⟩ = 1.00 in ωB97M-V)": {"ωB97M-V": 31.8, "PBE0-D3(BJ)": 30.2, "r²SCAN-D4": 30.9, "ωB97M(2)": 29.2}}, "starts_relaxed": {"by the learned potential": 66, "by DFT, until clearly higher": 5}, "in_PBE0-D3(BJ)": {"bonds_to_the_centre": [{"ligand": "Cl", "count": 4, "distances_Å": {"Mo–Cl": 2.331}, "bond_order": 0.79, "relaxed_force_constant_N_per_m": 174, "ligand's_intrinsic_charge_e": -0.41}, {"ligand": "NCMe", "count": 2, "distances_Å": {"Mo–N": 2.105}, "bond_order": 0.46, "relaxed_force_constant_N_per_m": 145, "ligand's_intrinsic_charge_e": 0.21}], "angles_degrees": {"Cl–Mo–Cl": [90, 180], "Cl–Mo–N": [90], "N–Mo–N": [180]}, "centre's_charge_e": {"intrinsic": 1.22, "Bader": 2.09}, "centre's_intrinsic_spin_population": 1.7, "dipole_moment_D": 0.08, "highest_filled_level_eV": -6.38, "orbital_gap_eV": 2.9, "zero_point_energy_kJ_per_mol": 261.7, "entropy_at_298_K_J_per_mol_K": 558, "strongest_harmonic_infrared_bands_[cm⁻¹,km/mol]": [[120, 18], [365, 398], [446, 26], [1455, 51], [2433, 69]], "atoms_Å": "Mo 0.000 0.000 0.000; Cl -1.909 1.215 -0.559; Cl -1.332 -1.813 0.607; Cl 1.330 1.815 -0.608; Cl 1.911 -1.213 0.558; C 0.249 -1.620 -4.391; C 0.170 -1.125 -3.041; N 0.108 -0.733 -1.970; H -0.042 -2.670 -4.414; H 1.272 -1.520 -4.758; H -0.421 -1.045 -5.032; C -0.222 1.665 4.376; C -0.158 1.150 3.033; N -0.105 0.742 1.968; H 0.780 1.931 4.714; H -0.638 0.906 5.040; H -0.858 2.551 4.399"}}, {"species": "MoCl3(NCMe)2", "name": "bis(acetonitrile)trichloromolybdenum", "formula": "C4H6Cl3MoN2", "spin": "quartet", "⟨S²⟩_in_ωB97M-V": 3.767, "spins_tried": ["doublet", "quartet"], "electronic_energies_of_other_low_spins_over_this_one_kJ_per_mol": {"doublet": {"ωB97M-V": 17.0, "PBE0-D3(BJ)": 14.7, "r²SCAN-D4": 12.9, "ωB97M(2)": 4.2}}, "starts_relaxed": {"by the learned potential": 66, "by DFT, until clearly higher": 3}, "in_PBE0-D3(BJ)": {"bonds_to_the_centre": [{"ligand": "Cl", "count": 1, "distances_Å": {"Mo–Cl": 2.347}, "bond_order": 0.71, "relaxed_force_constant_N_per_m": 171, "ligand's_intrinsic_charge_e": -0.52}, {"ligand": "Cl", "count": 2, "distances_Å": {"Mo–Cl": 2.334}, "bond_order": 0.8, "relaxed_force_constant_N_per_m": 103, "ligand's_intrinsic_charge_e": -0.46}, {"ligand": "NCMe", "count": 2, "distances_Å": {"Mo–N": 2.112}, "bond_order": 0.46, "relaxed_force_constant_N_per_m": 135, "ligand's_intrinsic_charge_e": 0.18}], "angles_degrees": {"Cl–Mo–Cl": [94, 132, 133], "Cl–Mo–N": [90], "N–Mo–N": [180]}, "centre's_charge_e": {"intrinsic": 1.08, "Bader": 1.77}, "centre's_intrinsic_spin_population": 2.61, "dipole_moment_D": 0.85, "highest_filled_level_eV": -5.04, "orbital_gap_eV": 2.98, "zero_point_energy_kJ_per_mol": 256.6, "entropy_at_298_K_J_per_mol_K": 544, "strongest_harmonic_infrared_bands_[cm⁻¹,km/mol]": [[123, 13], [359, 53], [374, 114], [1455, 51], [2410, 13]], "atoms_Å": "Mo 0.000 0.000 0.000; Cl 1.474 0.276 -1.805; Cl 0.302 -0.154 2.309; Cl -2.320 -0.220 0.121; C 0.314 -4.678 -0.232; C 0.250 -3.239 -0.198; N 0.192 -2.096 -0.163; H 0.962 -5.002 -1.046; H -0.687 -5.084 -0.383; H 0.711 -5.048 0.714; C -0.532 4.637 0.496; C -0.338 3.223 0.308; N -0.189 2.097 0.166; H -0.018 4.960 1.403; H -1.598 4.849 0.595; H -0.134 5.184 -0.358"}}, {"species": "Cl", "name": "chlorine atom", "formula": "Cl", "smiles": "[Cl]", "spin": "doublet", "⟨S²⟩_in_ωB97M-V": 0.752}], "notes_on_the_results": {"doubts": ["In ωB97M-V the doublet of MoCl3(NCMe)2 is only 17 kJ/mol higher, which is too little to be sure of its spin."]}, "run_times": ["search over shapes, conformers and spins, with the learned potential OrbMol-v2, 2 runs (16 to 17 atoms): 122 to 168 s each on 4 vCPUs (AMD EPYC).", "PBE0-D3(BJ) relaxations and vibrations, in the DFT code, 2 runs (16 to 17 atoms): 2,511 to 3,054 s each on 8 vCPUs (AMD EPYC, Intel Xeon).", "single points in four functionals, with PBE0's charges and bond orders, in the DFT code, 4 runs (16 to 17 atoms): 291 to 536 s each on 8 vCPUs (AMD EPYC).", "PBE0-D3(BJ) relaxations and vibrations, in the DFT code (1 atoms): 5 s on 4 vCPUs (Intel Xeon).", "single points in four functionals, with PBE0's charges and bond orders, in the DFT code (1 atoms): 7 s on 4 vCPUs (Intel Xeon).", "PBE0 single points without and with spin–orbit coupling, in the DFT code, 2 runs (16 to 17 atoms): 126 to 235 s each on 8 vCPUs (AMD EPYC).", "CCSD(T) in a triple-zeta basis, and MP2 in a quadruple-zeta one, in the DFT code, 2 runs (16 to 17 atoms): 65 to 213 s each on one H200.", "PBE0 single points without and with spin–orbit coupling, in the DFT code (2 atoms): 3 s on 4 vCPUs (AMD EPYC).", "CCSD(T) in a triple-zeta basis, and MP2 in a quadruple-zeta one, in the DFT code (1 atoms): 4 s on 4 vCPUs (AMD EPYC).", "PBE0-D3(BJ) single points of the two unrelaxed fragments, in the DFT code (16 atoms): 28 s on 8 vCPUs (AMD EPYC)."]}